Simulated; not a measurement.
{"material": "amorphous Mg₀.₆B₀.₄O₁.₂ on Si", "family": "amorphous insulators on silicon, germanium and other cubic channels", "design": {"channel": "Si", "host": "Mg", "guest": "B", "share": 0.4, "nitrogen": 0}, "what": "one periodic stack of amorphous Mg₀.₆B₀.₄O₁.₂ and Si(001), with two interfaces", "formula": "Mg39B26O94Si88", "method": "A stack is periodic, with two abrupt interfaces on Si(001), and has no native oxide, interlayer, hydrogen or fixed charge. The insulator has just enough extra anions to take the electrons of the faces' cut bonds. The insulator was melted and quenched between the faces by the learned potential PET-MAD, with every mass set to 25 u, under restraints that keep the channel whole, its back bonds free of anions, the anions apart and the film unpolarised. Then r²SCAN relaxed it for up to about eight steps at one k-point, with the channel's inner planes held, and lined up the two sides by the potentials at their atoms. The insulator's edges are medians over 6 cells of the glass alone, which PET-MAD quenched and r²SCAN relaxed. They are from PBE0 with 1/ε∞ of exact exchange, in one snapshot of PET-MAD's zero-point and 300 K vibrations. The channel's edges are HSE06's at r²SCAN's lattice, with the valence edge raised as spin–orbit coupling raises r²SCAN's. The code is our DFT code, but for the channel's lattice and spin–orbit shift and the glass's ε∞, which are VASP's.", "check_against_measurements": {"summary": "This method failed its check, against internal photoemission from one group on 12 channels and photoemission from seven groups on silicon. Between channels, a change in the insulator's conduction edge over the channel's valence edge was 0.68 eV off (root mean square), where 0.5 was allowed and predicting no change gives 0.70. A change of insulator was 0.69 eV off for electrons, against 0.64, and 0.87 for holes, against 0.92. Without silica, both were about twice as far off as predicting no change. Against internal photoemission, the conduction edges of insulators other than silica lay 0.5 eV too low on silicon, on average, and 0.5 eV too high on germanium. Barriers for holes were 0.7 eV too high on average, and Al₂O₃'s and HfO₂'s on silicon 0.9 to 2.3 eV too high. Nine of the alloy channels weren't compared, SiGe among them. The channel's gap, which the barrier for electrons subtracts, is unchecked, as are the density, the permittivity and the bonds.", "properties": {}}, "caveats": ["The potential feels no long-range field, and it sets where the ions near the interface end up, and so the interface's dipole. Melting eight pairs again in r²SCAN moved their mean barriers by up to 0.7 eV, and the standard errors leave that out.", "A stack has a gap if r²SCAN gives it over 0.3 eV at its one k-point. The others are averaged in, and the mean is unsound if they are the majority.", "By our own rule, a cell is partly crystallised if its cations' strongest Bragg peak is over half a perfect crystal's. Glassy ones have 0.15 to 0.4 of it, and some lie between.", "The hybrid's gaps of these glasses can miss those of real films by about 2 eV either way. Silica's is 9.9 eV against a measured 8.9 (Afanas'ev and Stesmans, 2000)."], "against_photoemission": "This very pair wasn't compared. In the check's MgO on Si, the insulator's conduction edge over the channel's valence edge is 0.80 eV below one group's measured value, and the barrier for holes is 0.31 eV above what follows from that group's gap of the insulator. This design may miss by another amount.", "this_stack": {"electron_barrier_ev": 2.19, "hole_barrier_ev": 4.192, "r2scan_gap_at_one_k_point_ev": 1.253}, "mean_of_all_stacks": {"electron_barrier_ev": 1.931, "hole_barrier_ev": 4.452, "percent_with_a_gap": 100.0}, "partly_crystallised": false, "strongest_bragg_peak_of_the_cations": 0.121, "mean_atom_of_the_channel_faces": {"bonds_to_insulator_anions": 2.0, "bonds_to_insulator_cations": 0.125, "bonds_along_the_face": 0.0, "share_with_under_four_bonds": 0.0}, "largest_force_left_ev_angstrom": 0.075, "quench_ps": 14.4, "structure_from_learned_potential": {"lattice_angstrom": [[10.88, 0.0, 0.0], [0.0, 10.88, 0.0], [0.0, 0.0, 30.977]], "sites_fractional": [["Si", 0.9787, 0.9919, 0.4408], ["Si", 0.2731, 0.2584, 0.4441], ["Si", 0.9653, 0.4819, 0.441], ["Si", 0.2696, 0.7797, 0.4439], ["Si", 0.4799, 0.9821, 0.437], ["Si", 0.7578, 0.2797, 0.4301], ["Si", 0.4754, 0.4725, 0.4363], ["Si", 0.7787, 0.772, 0.4455], ["Si", 0.1206, 0.3693, 0.4022], ["Si", 0.3725, 0.1251, 0.3946], ["Si", 0.1254, 0.8805, 0.3982], ["Si", 0.3695, 0.6294, 0.3989], ["Si", 0.6158, 0.3808, 0.3882], ["Si", 0.8752, 0.1292, 0.3942], ["Si", 0.6295, 0.8704, 0.3988], ["Si", 0.8771, 0.6324, 0.3963], ["Si", 0.0041, 0.2517, 0.3521], ["Si", 0.2468, 0.0009, 0.3515], ["Si", 0.0046, 0.7534, 0.3523], ["Si", 0.2444, 0.4998, 0.3548], ["Si", 0.4966, 0.2452, 0.3491], ["Si", 0.7474, 0.9998, 0.3522], ["Si", 0.5011, 0.7471, 0.3534], ["Si", 0.752, 0.5075, 0.3505], ["Si", 0.125, 0.125, 0.3073], ["Si", 0.375, 0.375, 0.3073], ["Si", 0.125, 0.625, 0.3073], ["Si", 0.375, 0.875, 0.3073], ["Si", 0.625, 0.125, 0.3073], ["Si", 0.875, 0.375, 0.3073], ["Si", 0.625, 0.625, 0.3073], ["Si", 0.875, 0.875, 0.3073], ["Si", 0.0, 0.0, 0.2634], ["Si", 0.25, 0.25, 0.2634], ["Si", 0.0, 0.5, 0.2634], ["Si", 0.25, 0.75, 0.2634], ["Si", 0.5, 0.0, 0.2634], ["Si", 0.75, 0.25, 0.2634], ["Si", 0.5, 0.5, 0.2634], ["Si", 0.75, 0.75, 0.2634], ["Si", 0.125, 0.375, 0.2195], ["Si", 0.375, 0.125, 0.2195], ["Si", 0.125, 0.875, 0.2195], ["Si", 0.375, 0.625, 0.2195], ["Si", 0.625, 0.375, 0.2195], ["Si", 0.875, 0.125, 0.2195], ["Si", 0.625, 0.875, 0.2195], ["Si", 0.875, 0.625, 0.2195], ["Si", 0.0, 0.25, 0.1756], ["Si", 0.25, 0.0, 0.1756], ["Si", 0.0, 0.75, 0.1756], ["Si", 0.25, 0.5, 0.1756], ["Si", 0.5, 0.25, 0.1756], ["Si", 0.75, 0.0, 0.1756], ["Si", 0.5, 0.75, 0.1756], ["Si", 0.75, 0.5, 0.1756], ["Si", 0.125, 0.125, 0.1317], ["Si", 0.375, 0.375, 0.1317], ["Si", 0.125, 0.625, 0.1317], ["Si", 0.375, 0.875, 0.1317], ["Si", 0.625, 0.125, 0.1317], ["Si", 0.875, 0.375, 0.1317], ["Si", 0.625, 0.625, 0.1317], ["Si", 0.875, 0.875, 0.1317], ["Si", 0.008, 0.9929, 0.0857], ["Si", 0.2502, 0.2502, 0.0869], ["Si", 0.0079, 0.4967, 0.086], ["Si", 0.2524, 0.7437, 0.0865], ["Si", 0.5059, 0.9979, 0.0888], ["Si", 0.7567, 0.2392, 0.0876], ["Si", 0.4999, 0.5032, 0.0873], ["Si", 0.7552, 0.7436, 0.0887], ["Si", 0.1378, 0.3773, 0.0383], ["Si", 0.376, 0.1182, 0.0465], ["Si", 0.1321, 0.8631, 0.0404], ["Si", 0.3807, 0.629, 0.0392], ["Si", 0.627, 0.369, 0.0487], ["Si", 0.8798, 0.1106, 0.0402], ["Si", 0.6345, 0.8717, 0.0463], ["Si", 0.882, 0.6245, 0.0437], ["Si", 0.9892, 0.2592, 0.0011], ["Si", 0.2784, 0.9768, 0.9995], ["Si", 0.9938, 0.7506, 0.9947], ["Si", 0.296, 0.4764, 0.9919], ["Si", 0.4907, 0.2575, 0.0059], ["Si", 0.7797, 0.953, 0.9971], ["Si", 0.4959, 0.778, 0.9996], ["Si", 0.7706, 0.4725, 0.007], ["B", 0.6471, 0.1118, 0.4898], ["O", 0.3173, 0.6913, 0.8112], ["Mg", 0.0437, 0.1678, 0.6927], ["O", 0.4193, 0.0752, 0.8922], ["O", 0.5248, 0.2454, 0.8587], ["B", 0.7428, 0.9583, 0.9072], ["Mg", 0.0628, 0.4461, 0.7018], ["O", 0.1864, 0.2879, 0.711], ["O", 0.5739, 0.064, 0.5783], ["B", 0.7407, 0.1192, 0.7708], ["Mg", 0.3521, 0.6652, 0.5872], ["B", 0.6581, 0.4533, 0.6778], ["B", 0.8413, 0.7396, 0.8795], ["O", 0.053, 0.6747, 0.9565], ["B", 0.6543, 0.5477, 0.7875], ["O", 0.7655, 0.841, 0.8937], ["O", 0.2174, 0.2328, 0.5786], ["O", 0.2039, 0.8844, 0.6896], ["Mg", 0.3215, 0.2328, 0.753], ["O", 0.6121, 0.6924, 0.6263], ["Mg", 0.4222, 0.4967, 0.724], ["O", 0.5562, 0.5979, 0.8127], ["O", 0.6618, 0.9514, 0.6549], ["O", 0.3913, 0.3615, 0.9904], ["O", 0.4199, 0.8301, 0.5696], ["O", 0.8575, 0.7034, 0.5981], ["B", 0.564, 0.1982, 0.581], ["O", 0.6812, 0.5104, 0.5517], ["O", 0.1658, 0.2376, 0.8939], ["B", 0.3019, 0.8729, 0.5684], ["Mg", 0.495, 0.2377, 0.6705], ["Mg", 0.7155, 0.6961, 0.5575], ["O", 0.991, 0.548, 0.4881], ["Mg", 0.7254, 0.5186, 0.4909], ["Mg", 0.1289, 0.5822, 0.9084], ["O", 0.7186, 0.6005, 0.7565], ["Mg", 0.5038, 0.4398, 0.5389], ["O", 0.9299, 0.3279, 0.7101], ["O", 0.6747, 0.4287, 0.8018], ["Mg", 0.7984, 0.4742, 0.8496], ["B", 0.2543, 0.062, 0.8128], ["Mg", 0.8095, 0.2792, 0.6668], ["B", 0.3471, 0.7258, 0.8551], ["O", 0.9723, 0.0986, 0.5733], ["O", 0.3669, 0.1339, 0.8205], ["Mg", 0.4902, 0.4074, 0.8264], ["O", 0.5649, 0.5426, 0.6823], ["O", 0.3482, 0.4722, 0.8646], ["Mg", 0.494, 0.9944, 0.759], ["O", 0.2639, 0.9913, 0.5611], ["B", 0.0937, 0.6497, 0.7474], ["Mg", 0.835, 0.9556, 0.667], ["Mg", 0.8986, 0.9806, 0.5271], ["O", 0.2482, 0.1925, 0.4898], ["B", 0.2492, 0.1704, 0.6163], ["O", 0.796, 0.2142, 0.7911], ["O", 0.6343, 0.7999, 0.8103], ["O", 0.7233, 0.0612, 0.5218], ["O", 0.6424, 0.0652, 0.7909], ["Mg", 0.2142, 0.4215, 0.5865], ["O", 0.0361, 0.3495, 0.515], ["O", 0.6177, 0.2599, 0.6141], ["O", 0.374, 0.3691, 0.6834], ["Mg", 0.3502, 0.1466, 0.5411], ["O", 0.2233, 0.0323, 0.9572], ["O", 0.2046, 0.982, 0.8412], ["Mg", 0.7383, 0.9328, 0.8267], ["B", 0.2502, 0.3542, 0.6792], ["B", 0.658, 0.9977, 0.5546], ["O", 0.6851, 0.8813, 0.5629], ["Mg", 0.1041, 0.7072, 0.535], ["Mg", 0.0313, 0.8079, 0.6866], ["O", 0.5063, 0.481, 0.9152], ["O", 0.0098, 0.2292, 0.9496], ["O", 0.7556, 0.3354, 0.8867], ["O", 0.1643, 0.106, 0.6415], ["O", 0.3697, 0.1592, 0.6285], ["B", 0.0433, 0.4693, 0.5214], ["O", 0.457, 0.9008, 0.6662], ["O", 0.7324, 0.0465, 0.877], ["O", 0.8777, 0.3644, 0.9966], ["O", 0.7315, 0.49, 0.9568], ["B", 0.3503, 0.7446, 0.7713], ["O", 0.8745, 0.2842, 0.6021], ["O", 0.8735, 0.8877, 0.4596], ["B", 0.4385, 0.1501, 0.8583], ["O", 0.9262, 0.4632, 0.8068], ["O", 0.1031, 0.529, 0.7678], ["Mg", 0.1689, 0.9244, 0.7504], ["O", 0.8599, 0.9093, 0.7802], ["Mg", 0.6364, 0.6112, 0.9235], ["Mg", 0.7391, 0.7817, 0.7484], ["B", 0.0835, 0.2967, 0.9167], ["Mg", 0.3415, 0.7735, 0.6883], ["O", 0.9757, 0.8354, 0.553], ["O", 0.5402, 0.0512, 0.4806], ["O", 0.3743, 0.3688, 0.4513], ["O", 0.3632, 0.6634, 0.7382], ["O", 0.0408, 0.4163, 0.9138], ["O", 0.4723, 0.7457, 0.8608], ["Mg", 0.5498, 0.8784, 0.6095], ["Mg", 0.3221, 0.029, 0.6744], ["O", 0.2045, 0.7317, 0.4858], ["B", 0.3836, 0.4875, 0.9058], ["B", 0.9178, 0.168, 0.6062], ["O", 0.8438, 0.786, 0.6953], ["Mg", 0.7425, 0.397, 0.5929], ["O", 0.9521, 0.7619, 0.8645], ["Mg", 0.8716, 0.3817, 0.9318], ["O", 0.7046, 0.9838, 0.95], ["B", 0.0353, 0.5184, 0.8087], ["O", 0.2106, 0.0884, 0.7728], ["O", 0.7563, 0.4796, 0.6517], ["O", 0.379, 0.8828, 0.4547], ["Mg", 0.2292, 0.0717, 0.898], ["Mg", 0.1041, 0.9705, 0.598], ["O", 0.6868, 0.2147, 0.4707], ["B", 0.9345, 0.8003, 0.5936], ["O", 0.7987, 0.0713, 0.7333], ["O", 0.4126, 0.9035, 0.9833], ["O", 0.2911, 0.5113, 0.9386], ["Mg", 0.5105, 0.0309, 0.9438], ["O", 0.9757, 0.8705, 0.6283], ["O", 0.5647, 0.7307, 0.9582], ["O", 0.3751, 0.4029, 0.7769], ["O", 0.5511, 0.5004, 0.4797], ["O", 0.8342, 0.3987, 0.4532], ["O", 0.9019, 0.1205, 0.6483], ["Mg", 0.7049, 0.2032, 0.8462], ["O", 0.8869, 0.8563, 0.9819], ["O", 0.997, 0.9894, 0.7237], ["Mg", 0.7811, 0.6675, 0.6538], ["Mg", 0.1131, 0.7749, 0.8385], ["O", 0.3552, 0.868, 0.7665], ["O", 0.1018, 0.5638, 0.8415], ["O", 0.0128, 0.0579, 0.486], ["O", 0.0741, 0.6362, 0.7045], ["O", 0.7421, 0.6998, 0.4895], ["O", 0.2119, 0.7872, 0.5807], ["O", 0.7762, 0.6295, 0.8804], ["O", 0.3642, 0.5018, 0.5678], ["O", 0.2519, 0.7307, 0.8817], ["B", 0.5567, 0.7201, 0.8276], ["B", 0.5764, 0.9126, 0.684], ["Mg", 0.0895, 0.1875, 0.5262], ["O", 0.4297, 0.1218, 0.7179], ["Mg", 0.5966, 0.3262, 0.9181], ["Mg", 0.8273, 0.3709, 0.7615], ["O", 0.405, 0.6501, 0.6482], ["O", 0.0951, 0.5322, 0.5547], ["O", 0.6485, 0.3422, 0.6974], ["O", 0.5529, 0.2011, 0.9622], ["B", 0.5269, 0.6309, 0.6501], ["O", 0.5978, 0.8787, 0.7252], ["B", 0.8909, 0.9867, 0.7478], ["O", 0.5035, 0.2513, 0.5475], ["O", 0.1013, 0.7556, 0.7704], ["O", 0.1772, 0.4143, 0.65], ["Mg", 0.2616, 0.5117, 0.8112]]}, "structure_after_r2scan": {"lattice_angstrom": [[10.88, 0.0, 0.0], [0.0, 10.88, 0.0], [0.0, 0.0, 30.977]], "sites_fractional": [["Si", 0.9769, 0.9948, 0.4394], ["Si", 0.2721, 0.2607, 0.4431], ["Si", 0.9646, 0.4837, 0.4403], ["Si", 0.2687, 0.7823, 0.4435], ["Si", 0.4781, 0.9839, 0.4364], ["Si", 0.7569, 0.2805, 0.4303], ["Si", 0.4733, 0.474, 0.4353], ["Si", 0.7775, 0.7745, 0.4443], ["Si", 0.119, 0.3703, 0.402], ["Si", 0.3717, 0.1269, 0.3943], ["Si", 0.1244, 0.8824, 0.3982], ["Si", 0.3684, 0.6316, 0.3988], ["Si", 0.6149, 0.3811, 0.3884], ["Si", 0.8732, 0.1312, 0.3936], ["Si", 0.6276, 0.872, 0.3986], ["Si", 0.8765, 0.6341, 0.3958], ["Si", 0.0038, 0.2523, 0.3515], ["Si", 0.247, 0.0011, 0.3511], ["Si", 0.0051, 0.7544, 0.3519], ["Si", 0.2448, 0.5002, 0.3545], ["Si", 0.4969, 0.2454, 0.3488], ["Si", 0.7467, 0.9997, 0.3519], ["Si", 0.5006, 0.7474, 0.353], ["Si", 0.7518, 0.5071, 0.3503], ["Si", 0.125, 0.125, 0.3073], ["Si", 0.375, 0.375, 0.3073], ["Si", 0.125, 0.625, 0.3073], ["Si", 0.375, 0.875, 0.3073], ["Si", 0.625, 0.125, 0.3073], ["Si", 0.875, 0.375, 0.3073], ["Si", 0.625, 0.625, 0.3073], ["Si", 0.875, 0.875, 0.3073], ["Si", 0.0, 0.0, 0.2634], ["Si", 0.25, 0.25, 0.2634], ["Si", 0.0, 0.5, 0.2634], ["Si", 0.25, 0.75, 0.2634], ["Si", 0.5, 0.0, 0.2634], ["Si", 0.75, 0.25, 0.2634], ["Si", 0.5, 0.5, 0.2634], ["Si", 0.75, 0.75, 0.2634], ["Si", 0.125, 0.375, 0.2195], ["Si", 0.375, 0.125, 0.2195], ["Si", 0.125, 0.875, 0.2195], ["Si", 0.375, 0.625, 0.2195], ["Si", 0.625, 0.375, 0.2195], ["Si", 0.875, 0.125, 0.2195], ["Si", 0.625, 0.875, 0.2195], ["Si", 0.875, 0.625, 0.2195], ["Si", 0.0, 0.25, 0.1756], ["Si", 0.25, 0.0, 0.1756], ["Si", 0.0, 0.75, 0.1756], ["Si", 0.25, 0.5, 0.1756], ["Si", 0.5, 0.25, 0.1756], ["Si", 0.75, 0.0, 0.1756], ["Si", 0.5, 0.75, 0.1756], ["Si", 0.75, 0.5, 0.1756], ["Si", 0.125, 0.125, 0.1317], ["Si", 0.375, 0.375, 0.1317], ["Si", 0.125, 0.625, 0.1317], ["Si", 0.375, 0.875, 0.1317], ["Si", 0.625, 0.125, 0.1317], ["Si", 0.875, 0.375, 0.1317], ["Si", 0.625, 0.625, 0.1317], ["Si", 0.875, 0.875, 0.1317], ["Si", 0.0057, 0.9937, 0.0857], ["Si", 0.2487, 0.2523, 0.087], ["Si", 0.0047, 0.4991, 0.0855], ["Si", 0.249, 0.7456, 0.087], ["Si", 0.5032, 0.0003, 0.089], ["Si", 0.7554, 0.2408, 0.0881], ["Si", 0.4983, 0.5042, 0.0879], ["Si", 0.7535, 0.7449, 0.0886], ["Si", 0.1346, 0.3789, 0.0379], ["Si", 0.3722, 0.1199, 0.0463], ["Si", 0.127, 0.8624, 0.0403], ["Si", 0.3766, 0.63, 0.0407], ["Si", 0.6234, 0.3686, 0.0495], ["Si", 0.8764, 0.1131, 0.0404], ["Si", 0.6289, 0.8718, 0.0468], ["Si", 0.8759, 0.6244, 0.0424], ["Si", 0.9848, 0.2622, 0.0011], ["Si", 0.2717, 0.9784, 0.0008], ["Si", 0.9856, 0.7537, 0.9938], ["Si", 0.2942, 0.4786, 0.9933], ["Si", 0.4873, 0.2599, 0.0062], ["Si", 0.7725, 0.9571, 0.9989], ["Si", 0.488, 0.7787, 0.0007], ["Si", 0.7632, 0.4707, 0.0066], ["B", 0.6462, 0.1135, 0.4899], ["O", 0.2949, 0.6916, 0.8082], ["Mg", 0.0308, 0.1727, 0.6907], ["O", 0.4088, 0.0787, 0.8929], ["O", 0.5139, 0.2485, 0.8595], ["B", 0.7312, 0.9444, 0.9106], ["Mg", 0.0482, 0.4481, 0.6996], ["O", 0.1729, 0.2916, 0.7105], ["O", 0.5711, 0.0674, 0.579], ["B", 0.7288, 0.1257, 0.7724], ["Mg", 0.3409, 0.6666, 0.584], ["B", 0.6465, 0.4576, 0.6778], ["B", 0.8097, 0.7387, 0.8777], ["O", 0.0369, 0.6848, 0.9523], ["B", 0.6329, 0.5601, 0.7876], ["O", 0.7447, 0.8193, 0.906], ["O", 0.2156, 0.235, 0.5781], ["O", 0.1926, 0.8895, 0.6888], ["Mg", 0.3096, 0.2379, 0.7533], ["O", 0.6012, 0.695, 0.626], ["Mg", 0.4093, 0.5006, 0.7249], ["O", 0.5344, 0.6124, 0.8119], ["O", 0.6503, 0.9554, 0.6549], ["O", 0.3919, 0.3661, 0.989], ["O", 0.4122, 0.8322, 0.5683], ["O", 0.849, 0.706, 0.5969], ["B", 0.5611, 0.2006, 0.5825], ["O", 0.676, 0.5147, 0.5507], ["O", 0.1668, 0.2457, 0.8959], ["B", 0.295, 0.8774, 0.5674], ["Mg", 0.4849, 0.2405, 0.6721], ["Mg", 0.7095, 0.6999, 0.5553], ["O", 0.9916, 0.5505, 0.4874], ["Mg", 0.7221, 0.5222, 0.4897], ["Mg", 0.1234, 0.5848, 0.9084], ["O", 0.698, 0.6108, 0.7561], ["Mg", 0.4981, 0.4427, 0.5374], ["O", 0.9155, 0.3295, 0.7071], ["O", 0.6503, 0.4401, 0.8014], ["Mg", 0.78, 0.4645, 0.8469], ["B", 0.2396, 0.072, 0.8136], ["Mg", 0.7934, 0.2762, 0.6647], ["B", 0.3197, 0.7351, 0.8512], ["O", 0.9679, 0.1024, 0.5715], ["O", 0.3536, 0.1418, 0.8215], ["Mg", 0.473, 0.414, 0.8283], ["O", 0.5496, 0.5432, 0.6808], ["O", 0.3244, 0.4832, 0.8653], ["Mg", 0.486, 0.9959, 0.7613], ["O", 0.2593, 0.9966, 0.5605], ["B", 0.078, 0.6527, 0.745], ["Mg", 0.8256, 0.9561, 0.6628], ["Mg", 0.8958, 0.9848, 0.5248], ["O", 0.248, 0.1943, 0.4889], ["B", 0.2445, 0.1734, 0.6161], ["O", 0.7773, 0.225, 0.7925], ["O", 0.6239, 0.8097, 0.8146], ["O", 0.7197, 0.0602, 0.5223], ["O", 0.6382, 0.0629, 0.7933], ["Mg", 0.2065, 0.4228, 0.5848], ["O", 0.0456, 0.3562, 0.517], ["O", 0.614, 0.2614, 0.6163], ["O", 0.3626, 0.3709, 0.6849], ["Mg", 0.3475, 0.1509, 0.5405], ["O", 0.2148, 0.0335, 0.9584], ["O", 0.1867, 0.9976, 0.8425], ["Mg", 0.7582, 0.9183, 0.8267], ["B", 0.2387, 0.3571, 0.6792], ["B", 0.6527, 0.9989, 0.555], ["O", 0.6757, 0.8818, 0.5635], ["Mg", 0.0964, 0.7144, 0.533], ["Mg", 0.0197, 0.8128, 0.686], ["O", 0.4961, 0.4848, 0.9105], ["O", 0.0051, 0.2327, 0.9494], ["O", 0.7474, 0.3279, 0.8863], ["O", 0.157, 0.1106, 0.6408], ["O", 0.3641, 0.1616, 0.6295], ["B", 0.0441, 0.4767, 0.5218], ["O", 0.4455, 0.9039, 0.6658], ["O", 0.7347, 0.0251, 0.8777], ["O", 0.873, 0.367, 0.9955], ["O", 0.7176, 0.4843, 0.9565], ["B", 0.333, 0.7466, 0.7693], ["O", 0.8669, 0.2881, 0.5994], ["O", 0.8721, 0.8908, 0.4587], ["B", 0.426, 0.1549, 0.8591], ["O", 0.9053, 0.4627, 0.8027], ["O", 0.0849, 0.533, 0.7662], ["Mg", 0.1578, 0.9303, 0.7497], ["O", 0.8524, 0.9132, 0.7742], ["Mg", 0.6294, 0.6128, 0.9241], ["Mg", 0.7288, 0.7876, 0.7459], ["B", 0.08, 0.3022, 0.9174], ["Mg", 0.3274, 0.7754, 0.6853], ["O", 0.9662, 0.8375, 0.5513], ["O", 0.5397, 0.0541, 0.4797], ["O", 0.3722, 0.3714, 0.4514], ["O", 0.347, 0.6674, 0.7356], ["O", 0.0347, 0.4208, 0.9137], ["O", 0.4427, 0.7631, 0.8574], ["Mg", 0.5399, 0.8793, 0.6093], ["Mg", 0.3135, 0.0333, 0.6755], ["O", 0.2066, 0.7346, 0.4864], ["B", 0.3711, 0.4947, 0.9053], ["B", 0.9096, 0.1717, 0.6035], ["O", 0.8323, 0.7894, 0.6926], ["Mg", 0.7362, 0.4029, 0.5922], ["O", 0.8955, 0.7885, 0.8517], ["Mg", 0.8645, 0.3801, 0.9304], ["O", 0.6941, 0.9864, 0.9522], ["B", 0.0111, 0.5222, 0.8057], ["O", 0.1991, 0.0939, 0.7726], ["O", 0.7437, 0.4829, 0.651], ["O", 0.3772, 0.886, 0.4549], ["Mg", 0.2193, 0.0756, 0.8995], ["Mg", 0.0985, 0.9744, 0.5976], ["O", 0.6893, 0.2172, 0.4722], ["B", 0.9262, 0.8025, 0.5919], ["O", 0.7879, 0.0867, 0.7336], ["O", 0.4046, 0.9043, 0.9844], ["O", 0.2856, 0.5192, 0.9403], ["Mg", 0.4995, 0.0354, 0.9451], ["O", 0.9678, 0.8734, 0.6264], ["O", 0.548, 0.7257, 0.9586], ["O", 0.3585, 0.4083, 0.778], ["O", 0.5488, 0.5025, 0.4788], ["O", 0.8349, 0.3996, 0.4533], ["O", 0.8893, 0.1223, 0.6451], ["Mg", 0.6923, 0.188, 0.8484], ["O", 0.8812, 0.8633, 0.9834], ["O", 0.9833, 0.9991, 0.7189], ["Mg", 0.7706, 0.6694, 0.6519], ["Mg", 0.0724, 0.7675, 0.8357], ["O", 0.3416, 0.8704, 0.7662], ["O", 0.0701, 0.5738, 0.8397], ["O", 0.0118, 0.0614, 0.4846], ["O", 0.0624, 0.6384, 0.702], ["O", 0.7408, 0.7031, 0.4887], ["O", 0.203, 0.7939, 0.5799], ["O", 0.7648, 0.6205, 0.8787], ["O", 0.3573, 0.5023, 0.566], ["O", 0.222, 0.738, 0.8774], ["B", 0.536, 0.734, 0.8275], ["B", 0.5644, 0.9173, 0.6839], ["Mg", 0.0884, 0.1899, 0.5245], ["O", 0.4213, 0.1248, 0.7195], ["Mg", 0.5894, 0.3322, 0.9187], ["Mg", 0.8031, 0.3729, 0.7572], ["O", 0.3925, 0.6532, 0.6453], ["O", 0.0898, 0.5431, 0.5554], ["O", 0.6408, 0.3489, 0.6996], ["O", 0.5487, 0.2044, 0.9621], ["B", 0.514, 0.6324, 0.6485], ["O", 0.5858, 0.8838, 0.7251], ["B", 0.8787, 0.9974, 0.7439], ["O", 0.5017, 0.2552, 0.549], ["O", 0.082, 0.76, 0.7675], ["O", 0.1689, 0.4167, 0.649], ["Mg", 0.2408, 0.5144, 0.8107]]}, "definitions": "The barrier for holes is the channel's valence edge less the insulator's, and that for electrons is the insulator's conduction edge less the channel's. By our own rule, the glass's valence edge passes over one filled level for every 20 anions, which in oxides usually puts it 0.2 to 0.7 eV under the highest, and with nitrogen can put it further. Its conduction edge passes over up to as many empty levels that are spread over fewer than ten atoms.", "run_times": ["r²SCAN and HSE06 on the channel's crystal in our DFT code (8 atoms): 26 s on 16 vCPUs (Intel Xeon).", "melt, quench and vibrations of the glass with PET-MAD, 6 runs (132 atoms): 3,853 to 4,611 s each on 4 vCPUs (AMD EPYC).", "r²SCAN relaxation of the glass in our DFT code, 6 runs (132 atoms): 146 to 517 s each on 16 vCPUs (AMD EPYC, Intel Xeon).", "levels of the glass in our DFT code, once with HSE06 and twice with dielectric-dependent PBE0, 6 runs (132 atoms): 343 to 592 s each on 16 vCPUs (Intel Xeon).", "melt and quench of the insulator on the channel with PET-MAD, 10 runs (247 atoms): 493 to 1,513 s each on 16 vCPUs (AMD EPYC, Intel Xeon).", "r²SCAN relaxation of the stack in our DFT code, 10 runs (247 atoms): 98 to 249 s each on 16 vCPUs (AMD EPYC, Intel Xeon)."]}